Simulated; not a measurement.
{"material": "AlN with Ca on 12.5% of the cation sites and Zr on 12.5% of the cation sites, stress-free", "series": ["AlN with 6 X on cation sites and 6 Zr on cation sites, in a cell of 48 formula units, stress-free: the element X changes", "AlN with 6 Ca on cation sites and 6 X on cation sites, in a cell of 48 formula units, stress-free: the element X changes", "AlN with n Ca on cation sites and n Zr on cation sites, in a cell of 48 formula units, stress-free: the number n changes"], "method": "Plane-wave PAW DFT in our DFT code, with static nuclei, in a neutral periodic cell of 48 formula units, Al36Ca6Zr6N48. Structures were searched with the learned potential PET-MAD, which also proposed the steps, and relaxed on r²SCAN+rVV10's forces at the k-point (¼, ¼, ¼). Values in r²SCAN, PBEsol and LDA are each relaxed again in that functional, on its own lattice, and HSE06's are single points on the r²SCAN+rVV10 structures. Energies, gaps and charges are taken on four k-points that include Γ, after a search for lower electronic states, which also tries spin in the main method, and in the others if the gap is narrow. A gap is between the last filled and the first empty level there, a defect's included. The smooth cutoff is centred at 570 eV, or 510 eV in HSE06. The cell's size and c/a are free, and it keeps its hexagonal or cubic shape. The cations are in one fixed quasi-random arrangement. Coordinations are Hoppe's effective ones, with their weighted bond lengths. The layered structure is the wurtzite's own cell, relaxed with each column's mean buckling held at zero, so it needn't be a minimum. Rock salt and zinc blende have a quasi-random arrangement of their own. Two cells' levels are lined up by the mean electrostatic potential at their N atoms. There is no vibrational, surface or interface energy.", "known_errors": ["The checks against measurements give mean differences, for r²SCAN+rVV10 unless another method is named. Our marks were set beforehand. A value's is in brackets, and changes between compositions or stresses have to be within 50% of their size, with 80% going the right way.", "The lattice constant a, against AlScN and GaScN films: 0.8% off on 13 values (mark 1%); the changes are 31% off; 9 of 9 go the right way. This met our marks.", "The ratio c/a, against AlScN, AlBN, GaScN and ZnMgO films: 0.9% off on 20 values (mark 1.5%); the changes are 33% off; 12 of 12 go the right way. This met our marks.", "The HSE06 gap, against AlScN, AlBN, AlYN and ZnMgO films: 12% off on 13 values (mark 10%); the changes are 39% off; 7 of 8 go the right way. This missed our marks.", "The dopant's share past which rock salt is lower than wurtzite, against where it first appears in films: 33% off on 4 values (mark 25%). This missed our marks. It's 49% against 35 to 40% in AlScN, 37% against 58% in ZnMgO, and 19% against 30% in AlCrN.", "Other dopants weren't checked, nor the effects of vacancies or strain.", "VASP's r²SCAN+rVV10 differs by 1% on 7 energies (of 339 meV per formula unit on average).", "In undoped crystals, on 33 energies (of 350 meV per formula unit on average), the differences from the RPA are 3% for r²SCAN+rVV10, 5% for r²SCAN, 9% for PBEsol, 6% for LDA and 4% for HSE06.", "A doped cell's stress-free phases are searched twice, the second time harder. So a lower form may remain.", "Another quasi-random arrangement of the dopants changed 36 energies between phases by 5% on average, and 27 meV per formula unit at most."], "energy_over_the_wurtzite_phase_meV_per_formula_unit": {"layered hexagonal (held flat)": {"r²SCAN+rVV10": 168.5, "r²SCAN": 178.8, "PBEsol": 128.4, "LDA": 122.9, "HSE06": 165.7, "methods_agree_on_the_sign": "yes"}, "rock salt": {"r²SCAN+rVV10": 253.2, "r²SCAN": 296.5, "PBEsol": 163.9, "LDA": 147.3, "HSE06": 258.6, "methods_agree_on_the_sign": "yes"}, "zinc blende": {"r²SCAN+rVV10": 77.8, "r²SCAN": 77.5, "PBEsol": 72.7, "LDA": 75.1, "HSE06": 82.1, "methods_agree_on_the_sign": "yes"}}, "lowest_of_these": {"r²SCAN+rVV10": "wurtzite", "r²SCAN": "wurtzite", "PBEsol": "wurtzite", "LDA": "wurtzite", "HSE06": "wurtzite"}, "changes": {"from": "AlN, stress-free", "the layered hexagonal (held flat) phase's energy over the wurtzite phase's, in meV per formula unit": {"r²SCAN+rVV10": -48.9, "r²SCAN": -48.6, "PBEsol": -56.3, "LDA": -58.3, "HSE06": -50.2, "methods_agree_on_the_sign": "yes"}, "the rock salt phase's energy over the wurtzite phase's, in meV per formula unit": {"r²SCAN+rVV10": -47.7, "r²SCAN": -45.7, "PBEsol": -44.8, "LDA": -46.7, "HSE06": -31.8, "methods_agree_on_the_sign": "yes"}, "the zinc blende phase's energy over the wurtzite phase's, in meV per formula unit": {"r²SCAN+rVV10": 29.9, "r²SCAN": 29.2, "PBEsol": 28.2, "LDA": 30.0, "HSE06": 29.8, "methods_agree_on_the_sign": "yes"}, "the wurtzite phase's gap, in eV": {"r²SCAN+rVV10": -3.08, "r²SCAN": -3.07, "PBEsol": -2.6, "LDA": -2.95, "HSE06": -3.03, "methods_agree_on_the_sign": "yes"}, "the wurtzite phase's last filled and first empty levels, in eV": {"HSE06": [1.25, -1.79]}}, "phases": {"wurtzite": {"search": "PET-MAD relaxed 51 starts, of which 51 kept this phase, and r²SCAN+rVV10 refined 2.", "r²SCAN+rVV10": {"a_A": 3.263, "c_A": 5.077, "c_over_a": 1.556, "mean_u": 0.3901, "least_and_most_buckling_of_a_column_A": [0.21, 0.73], "volume_per_cation_site_A3": 23.41, "by_element": {"Al": {"coordination": 3.9, "bond_A": 1.906, "bader_charge_e": 2.49}, "Zr": {"coordination": 4.0, "bond_A": 2.07, "bader_charge_e": 2.28}, "Ca": {"coordination": 4.0, "bond_A": 2.265, "bader_charge_e": 1.43}, "N": {"coordination": 3.6, "bond_A": 1.932, "bader_charge_e": -2.33}}}, "r²SCAN": {"a_A": 3.267, "c_A": 5.09}, "PBEsol": {"a_A": 3.269, "c_A": 5.071}, "LDA": {"a_A": 3.244, "c_A": 5.023}, "gap_eV": {"r²SCAN+rVV10": 1.81, "r²SCAN": 1.83, "PBEsol": 1.51, "LDA": 1.47, "HSE06": 2.6}}, "layered hexagonal (held flat)": {"r²SCAN+rVV10": {"a_A": 3.429, "c_A": 4.367, "c_over_a": 1.274, "mean_u": 0.5, "least_and_most_buckling_of_a_column_A": [0.0, 0.0], "volume_per_cation_site_A3": 22.23, "by_element": {"Al": {"coordination": 4.3, "bond_A": 1.962, "bader_charge_e": 2.5}, "Zr": {"coordination": 4.7, "bond_A": 2.109, "bader_charge_e": 2.31}, "Ca": {"coordination": 4.8, "bond_A": 2.254, "bader_charge_e": 1.4}, "N": {"coordination": 4.1, "bond_A": 1.994, "bader_charge_e": -2.34}}}, "r²SCAN": {"a_A": 3.433, "c_A": 4.377}, "PBEsol": {"a_A": 3.437, "c_A": 4.352}, "LDA": {"a_A": 3.411, "c_A": 4.311}, "gap_eV": {"r²SCAN+rVV10": 1.52, "r²SCAN": 1.54, "PBEsol": 1.13, "LDA": 1.07, "HSE06": 2.33}, "last_filled_and_first_empty_levels'_shifts_from_the_wurtzite_phase_eV": {"HSE06": [0.39, 0.12]}}, "rock salt": {"search": "PET-MAD relaxed 51 starts, of which 51 kept this phase, and r²SCAN+rVV10 refined 2.", "r²SCAN+rVV10": {"a_A": 4.251, "volume_per_cation_site_A3": 19.2, "by_element": {"Al": {"coordination": 5.5, "bond_A": 2.055, "bader_charge_e": 2.52}, "Zr": {"coordination": 5.8, "bond_A": 2.178, "bader_charge_e": 2.35}, "Ca": {"coordination": 5.8, "bond_A": 2.276, "bader_charge_e": 1.39}, "N": {"coordination": 5.4, "bond_A": 2.084, "bader_charge_e": -2.35}}}, "r²SCAN": {"a_A": 4.259}, "PBEsol": {"a_A": 4.248}, "LDA": {"a_A": 4.213}, "gap_eV": {"r²SCAN+rVV10": 1.8, "r²SCAN": 1.88, "PBEsol": 1.36, "LDA": 1.32, "HSE06": 2.56}, "last_filled_and_first_empty_levels'_shifts_from_the_wurtzite_phase_eV": {"HSE06": [-0.08, -0.11]}}, "zinc blende": {"search": "PET-MAD relaxed 51 starts, of which 51 kept this phase, and r²SCAN+rVV10 refined 2.", "r²SCAN+rVV10": {"a_A": 4.547, "volume_per_cation_site_A3": 23.5, "by_element": {"Al": {"coordination": 3.9, "bond_A": 1.911, "bader_charge_e": 2.48}, "Zr": {"coordination": 4.0, "bond_A": 2.059, "bader_charge_e": 2.24}, "Ca": {"coordination": 4.0, "bond_A": 2.261, "bader_charge_e": 1.42}, "N": {"coordination": 3.6, "bond_A": 1.935, "bader_charge_e": -2.32}}}, "r²SCAN": {"a_A": 4.554}, "PBEsol": {"a_A": 4.551}, "LDA": {"a_A": 4.514}, "gap_eV": {"r²SCAN+rVV10": 2.08, "r²SCAN": 2.11, "PBEsol": 1.72, "LDA": 1.71, "HSE06": 2.81}, "last_filled_and_first_empty_levels'_shifts_from_the_wurtzite_phase_eV": {"HSE06": [-0.31, -0.09]}}}, "r²SCAN+rVV10_structure_of_the_wurtzite_phase": {"cell_A": [[9.79, 0.0, 0.0], [0.0, 11.304, 0.0], [0.0, 0.0, 10.155]], "fractional_positions": {"Al": "0.9967 0.0026 0.9980; 0.1574 0.2543 0.0025; 0.9997 0.1612 0.2510; 0.1584 0.4099 0.2494; 0.9942 0.9996 0.5031; 0.1488 0.2564 0.5014; 0.9930 0.1690 0.7487; 0.1506 0.4145 0.7504; 0.9983 0.4988 0.9956; 0.0002 0.6722 0.2589; 0.1579 0.9261 0.2618; 0.9917 0.5008 0.5088; 0.1505 0.7553 0.5099; 0.9870 0.6637 0.7448; 0.1580 0.9163 0.7451; 0.3273 0.1752 0.2627; 0.5051 0.4082 0.2608; 0.5109 0.2492 0.4997; 0.3271 0.4920 0.0136; 0.5062 0.7432 0.9989; 0.5084 0.9279 0.2640; 0.5158 0.7528 0.5042; 0.5077 0.9039 0.7454; 0.8374 0.2480 0.9936; 0.6711 0.1571 0.2608; 0.6760 0.9955 0.5063; 0.8341 0.2445 0.5066; 0.6747 0.1642 0.7412; 0.8374 0.4149 0.7515; 0.6700 0.5013 0.9971; 0.8356 0.7504 0.9940; 0.8378 0.9245 0.2566; 0.6798 0.5017 0.5107; 0.8371 0.7543 0.5060; 0.6817 0.6697 0.7496; 0.8434 0.9148 0.7489", "Zr": "0.1490 0.7527 0.9886; 0.5049 0.2578 0.0053; 0.3297 0.6725 0.2366; 0.3238 0.4897 0.4860; 0.8401 0.4100 0.2455; 0.6742 0.6734 0.2441", "Ca": "0.3380 0.9990 0.9966; 0.3348 0.0007 0.4893; 0.3244 0.1621 0.7329; 0.5038 0.4168 0.7413; 0.3374 0.6765 0.7473; 0.6727 0.9950 0.9850", "N": "0.9994 0.0034 0.1898; 0.1558 0.2507 0.1932; 0.9946 0.1636 0.4386; 0.1346 0.4149 0.4318; 0.9987 0.0072 0.6899; 0.1304 0.2636 0.6836; 0.9982 0.1678 0.9414; 0.1610 0.4200 0.9463; 0.0111 0.5116 0.1862; 0.1514 0.7624 0.1972; 0.9944 0.6621 0.4449; 0.1349 0.9055 0.4404; 0.9942 0.5014 0.6956; 0.1337 0.7561 0.6960; 0.9804 0.6532 0.9344; 0.1448 0.9192 0.9331; 0.3323 0.0055 0.2354; 0.5065 0.2461 0.2141; 0.3268 0.2105 0.4453; 0.5238 0.4181 0.4476; 0.3335 0.9620 0.7089; 0.5241 0.2342 0.6764; 0.3244 0.1954 0.9566; 0.4985 0.4353 0.9675; 0.3321 0.4826 0.2135; 0.5033 0.7669 0.1901; 0.3314 0.6798 0.4489; 0.5323 0.9037 0.4419; 0.3006 0.4879 0.6761; 0.5358 0.7483 0.6812; 0.3348 0.6574 0.9940; 0.5030 0.8829 0.9247; 0.6717 0.0000 0.2107; 0.8331 0.2361 0.1871; 0.6750 0.1626 0.4451; 0.8340 0.4128 0.4483; 0.6781 0.9969 0.6983; 0.8342 0.2521 0.6924; 0.6782 0.1871 0.9263; 0.8352 0.4150 0.9521; 0.6606 0.4942 0.1904; 0.8496 0.7594 0.1883; 0.6781 0.6621 0.4440; 0.8366 0.9147 0.4452; 0.6982 0.5132 0.6925; 0.8363 0.7532 0.6911; 0.6731 0.6629 0.9535; 0.8620 0.9009 0.9331"}}, "run_times": ["one phase's search with PET-MAD, and its r²SCAN+rVV10 relaxations in our DFT code, 6 runs (96 atoms): 115 to 325 s each on 8 vCPUs (AMD EPYC).", "one route's r²SCAN+rVV10 relaxations and elastic bands in our DFT code, with starts and steps from PET-MAD (96 atoms): 563 s on 8 vCPUs (AMD EPYC).", "r²SCAN+rVV10 single points in our DFT code, with a search for lower electronic states and Bader charges (96 atoms): 239 s on 16 vCPUs (AMD EPYC).", "the phases, bands and saddle relaxed again in r²SCAN, in our DFT code, with steps from PET-MAD (96 atoms): 377 s on 8 vCPUs (AMD EPYC).", "r²SCAN single points in our DFT code, with a search for lower electronic states (96 atoms): 108 s on 16 vCPUs (AMD EPYC).", "the phases, bands and saddle relaxed again in PBEsol, in our DFT code, with steps from PET-MAD (96 atoms): 329 s on 8 vCPUs (AMD EPYC).", "PBEsol single points in our DFT code, with a search for lower electronic states (96 atoms): 31 s on 16 vCPUs (AMD EPYC).", "the phases, bands and saddle relaxed again in LDA, in our DFT code, with steps from PET-MAD (96 atoms): 271 s on 8 vCPUs (AMD EPYC).", "LDA single points in our DFT code, with a search for lower electronic states (96 atoms): 26 s on 16 vCPUs (AMD EPYC).", "HSE06 single points in our DFT code, with a search for lower electronic states (96 atoms): 35 s on one H200."]}